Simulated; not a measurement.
{"formula": "CoAuTe4", "space_group": "C2/m", "property": "electric field gradients and quadrupole couplings", "method": {"name": "r²SCAN+rVV10", "program": "dft", "known_error": "These runs use's own PAW data, which differ from the ground state's."}, "notes": ["The gradients are for atoms at rest. Vzz is the tensor's principal value of largest size. A coupling is the size of eQVzz/h, for the isotope's tabulated quadrupole moment Q (Stone, IAEA, INDC(NDS)-0833, 2021). A site's number counts its element's sites in the structure's order.", "Spin–orbit coupling is left out, which can move the gradients at and beside Au and Te. In our tests it moved some heavy elements' by next to nothing, and Bi's in Bi₂Se₃ by over half."], "caution": "Some of these results are doubtful; see the notes after them.", "values": {"sites": {"Co": {"Vzz_1e21_V_per_m2": 1.54, "asymmetry": 0.46, "isotope": "59Co", "quadrupole_coupling_size_MHz": 15.6, "highest_NQR_line_MHz": 3.27}, "Au": {"Vzz_1e21_V_per_m2": -21.9, "asymmetry": 0.12, "Vzz_axis": "towards a neighbouring Te", "isotope": "197Au", "quadrupole_coupling_size_MHz": 290, "highest_NQR_line_MHz": 145}, "Te1": {"Vzz_1e21_V_per_m2": -33.3, "asymmetry": 0.4}, "Te2": {"Vzz_1e21_V_per_m2": 8.98, "asymmetry": 0.72}}}, "structure": {"cell": {"a": 12.561, "b": 3.923, "c": 7.122, "beta": 123.36}, "sites": [["Co", "2a", 0, 0, 0], ["Au", "2d", 0, 0.5, 0.5], ["Te", "4i", 0.1431, 0, 0.8523], ["Te", "4i", 0.3815, 0, 0.7221]], "relaxed_in": "r²SCAN+rVV10", "starting_structure": "a calculated one from the Alexandria database"}, "ground_state": {"method": "r²SCAN+rVV10", "program": "dft", "energy_above_hull_meV_per_atom": 22, "magnetic_order": "none"}, "notes_on_the_results": {"notes": ["By Löwdin's projections in the DFT code, Au's d orbitals hold 9.61 electrons, and dxy + dx²−y² − (dxz + dyz)/2 − dz² is +0.10, with z along the axis of Vzz. These counts move charge from anions to cations, so they compare only between sites with like neighbours, and to about 0.03 electron. A positive imbalance makes Vzz more positive, but uneven p orbitals, which aren't counted, often outweigh it.", "The gradient at Au is less sure than the known error says. Those of linear gold(I) were 11 to 38% too small, and those of square-planar gold(III) up to 1.9 mm/s off, most of all where the measured one is near zero.", "At Co, Te1 and Te2, a coarser mesh of k-points may change the gradient by up to a quarter, or by 0.04 × 10²¹ V/m² where it is small.", "The remaining notes are on the crystal's structure and ground state.", "Another structure of this formula, one built by analogy with a form of CoAuSe₄, in space group P2/m, lies 16 meV per atom below the crystal."]}, "run_times": {"this_property": ["r²SCAN+rVV10 single point with electric field gradients (6 atoms, 2,904 k-points): 32 s on 16 vCPUs (Intel Xeon).", "r²SCAN+rVV10 single point with electric field gradients on a coarser k-mesh as a check (6 atoms, 1,296 k-points): 2.1 min on 4 vCPUs (Intel Xeon).", "r²SCAN+rVV10 single point (6 atoms, 640 k-points): 13 s on 16 vCPUs (AMD EPYC).", "Together these used 20 vCPU-minutes."]}}